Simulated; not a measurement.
{"kind": "the pinning of a ferroelectric domain wall by a point defect", "material": "HfO₂", "phase": "the polar orthorhombic phase (Pca2₁), with its long axis a, its polar and spacer layers of oxygen stacked along b, and its polar axis c. Its non-polar parent is taken as the cubic fluorite", "condition": "on its own relaxed lattice", "wall": "180° wall on (100), with the tetragonal pattern kept and the polar layers in register", "domains": "B is A under the operation (−a,b,−c) about a cation's site of the cubic fluorite. The tetragonal pattern is the oxygen columns' alternating shift along a.", "route": "As the wall moves, each oxygen stays within its own tetrahedron of cations.", "defect": "Y in place of Hf, with a charge of −1", "site": "at (0, 0, 0) of the non-polar parent's cell", "method": "Plane-wave PAW DFT at 0 K, with no applied field and no zero-point energy, in our DFT code, whose builds are named with the runs below. The main method is r²SCAN+rVV10, on whose forces the structures were relaxed. The periodic cell has 192 sites and two walls, and is 42 Å long. Its vectors are held at the clean cell's, midway through a step. The defect repeats every 7.1 Å along the wall, one to 51 Å², and every energy is for that area. A uniform background balances its charge, with no correction. Its images make a charged sheet, whose field can attract a wall that is more polarisable than a domain. One wall was put at 6 places, 2.6 Å apart. At each, the defect began on its own site, wherever the switching had carried that, and its diffusion wasn't searched. Deep in a domain the defect lies 11.8 Å or more from either wall. Each time DFT relaxed it, the learned potential PET-MAD then relaxed 11 shaken copies, and DFT tried the lowest other forms that it found, and those from the wall's other places, if any. PET-MAD also relaxed up to 10 starts each time with one nearby oxygen moved by about 1 Å. DFT tried up to three low forms from those, and any like forms from the other places, short of a hop, which lowered none of the structures. A wall's stated distance leaves out any slide or lean of under a fifth of a step. At its lowest place, the host's moves and any empty site count from a clean cell whose wall lies only about there, which can shift them by 0.1 Å or more. A climbing elastic band joins each place to the next. It began on the clean wall's path, and on another too where PET-MAD found a lower one from other orders of the moving rows. The values in r²SCAN, PBEsol, LDA and HSE06 are single points on the main method's structures, stretched to each one's own lattice, which tend to agree better than separate relaxations would. Our DFT code's energies are on a shifted 2×2×1 k-mesh, at a cutoff of 540 eV (510 in HSE06). Its search for lower electronic states was on for each of those points, which were closed shells, without spin.", "numerical_checks": "For 55 cases in AlN, GaN and ZnO, a cell of 1.5 or 2 times the area, with longer columns, changed 54 bindings by 0.012 eV on average (7% of their mean size, and 0.15 eV at most, though some under 0.04 eV rose by half or more), and one by 0.22 eV, or 46% (GaN's N vacancy with a charge of +3, which took another form in the wider cell). But the barrier through the defect, less the clean wall's, fell in 46 of the 47 that have one, on average by about 100% of its mean size, and in nine enough to change its sign. For three defects in PbTiO₃, at 2.25 times the area, those two changes were 27% and 87%. For six at HfO₂'s Pbca wall, at twice the area, they were 7% and 104%, and for a charged vacancy the second changed sign. At another of HfO₂'s (010) walls three bindings fell by 8 to 38%, most for a charged vacancy that had held the wall partway through a step. So barriers, and such bindings, hold only for the cell that is named. Other walls of fluorites, and the niobates, hadn't been compared so. In 16 cases VASP's bindings on the same structures differed by 4% on average. Three times as many shaken copies changed none of 15 defects in AlN, HfO₂ and PbTiO₃ by over 1 meV, but shakes can miss a lower form altogether. Only fluorites can have had such starts, and the method says if they did. ", "series": ["The 180° wall on (100), with the tetragonal pattern kept and the polar layers in register, moving so that each oxygen stays within its own tetrahedron of cations, in HfO₂, on its own relaxed lattice, with a defect at (0, 0, 0) of the non-polar parent's cell, in a supercell of 192 sites, changing the defect", "The 180° wall on (100), with the tetragonal pattern kept and the polar layers in register, moving so that each oxygen stays within its own tetrahedron of cations, with Y in place of a cation, with a charge of −1, at (0, 0, 0) of the non-polar parent's cell, in a supercell of 192 sites, changing the crystal"], "lab_check": "No measured wall energy, barrier or binding energy was found for HfO₂ or ZrO₂, so these values are unchecked. Of the first twelve 180° walls calculated in Hf₀.₅Zr₀.₅O₂, the main method's lowest is the one that is locally Pbca, which is the one that has been imaged (PMC8814215). That is a weak test, since earlier calculations agree. A preprint's line scans find more La at two of HfO₂'s walls than in the domains (arXiv:2603.15041), and our mark, set beforehand, was that La paired with a vacancy binds by over 0.05 eV at more than half of the walls. It does so at four of the six that were calculated, one of them by only 0.07 eV, and the other two give no binding, since the vacancy hops. That too is weak, as it tests only a sign, and our rule for telling a hop was settled after those runs.", "doubts": ["A free wall's step shifts one domain by 0.7 Å against the other. The fixed cell hinders that, which favours places midway through a step.", "Some of these results are doubtful; see the notes after them."], "frame": "The wall lies in the xy plane, with the domain A above it and B below, and a step moves it upwards, so that B grows. From the non-polar parent, A's cations are shifted against its anions towards +x, and B's towards −x, and at a 90° wall both towards +z as well. A row is a line of atoms along x.", "meanings": "The binding energy is how far the lowest of the wall's places lies below the defect deep in the domain that it prefers. It's about zero or negative for a defect that repels the wall. The highest climb is the largest rise from any place to a later one as the wall passes, where steps beyond those calculated are taken to have the clean barrier.", "binding_energy_eV": {"r²SCAN+rVV10": 0.078, "r²SCAN": 0.079, "PBEsol": 0.068, "LDA": 0.068, "HSE06": 0.073}, "energy_deep_in_B_less_that_deep_in_A_eV": {"r²SCAN+rVV10": 0.005, "r²SCAN": 0.005, "PBEsol": 0.004, "LDA": 0.004, "HSE06": 0.003}, "clean_wall's_barrier_eV": {"r²SCAN+rVV10": 0.308, "r²SCAN": 0.321, "PBEsol": 0.321, "LDA": 0.316, "HSE06": 0.337}, "barrier_of_the_step_through_the_defect_upwards_and_downwards_eV": {"r²SCAN+rVV10": [0.055, 0.054], "r²SCAN": [0.05, 0.047], "PBEsol": [0.074, 0.073], "LDA": [0.083, 0.083], "HSE06": [0.07, 0.067]}, "highest_climb_to_pass_the_defect_upwards_and_downwards_eV": {"r²SCAN+rVV10": [0.39, 0.386], "r²SCAN": [0.405, 0.4], "PBEsol": [0.393, 0.389], "LDA": [0.387, 0.384], "HSE06": [0.413, 0.41]}, "agreement": "The methods agree on the sign of the defect's binding energy to the wall, and span 14% of the largest value. The methods agree on the sign of the barrier of the step through the defect, as the mean of its two directions, less the clean wall's, and span 15% of the largest value. The methods agree on the sign of the highest climb to pass the defect, in the harder direction, less the clean wall's barrier, and span 15% of the largest value.", "as_the_wall_passes": {"states": ["defect deep in A", "wall 6.6 Å below the defect", "top of band 1", "wall 3.9 Å below the defect", "top of band 2", "wall 1.3 Å below the defect", "top of band 3", "wall 1.3 Å above the defect", "top of band 4", "wall 3.9 Å above the defect", "top of band 5", "wall 6.5 Å above the defect", "defect deep in B"], "energies_eV": {"r²SCAN+rVV10": [0.0, -0.013, 0.301, -0.075, 0.231, 0.053, 0.108, 0.055, 0.231, -0.078, 0.3, -0.011, 0.005], "r²SCAN": [0.0, -0.013, 0.313, -0.076, 0.249, 0.065, 0.114, 0.067, 0.248, -0.079, 0.312, -0.011, 0.005], "PBEsol": [0.0, -0.012, 0.315, -0.066, 0.256, 0.064, 0.138, 0.064, 0.256, -0.068, 0.315, -0.01, 0.004], "LDA": [0.0, -0.013, 0.311, -0.067, 0.242, 0.049, 0.132, 0.049, 0.242, -0.068, 0.311, -0.01, 0.004], "HSE06": [0.0, -0.014, 0.328, -0.069, 0.27, 0.068, 0.138, 0.071, 0.268, -0.073, 0.326, -0.013, 0.003]}}, "in_r²SCAN+rVV10": {"clean_wall_energy_mJ_per_m2": 276, "single_domain": {"lattice_Å": {"a": 5.231, "b": 5.018, "c": 5.043}, "change_of_polarisation_as_the_wall_passes_by_Berry_phases_µC_per_cm2": 108.0}, "deep_in_A": {"Y in place of Hf": {"distances_to_the_nearest_counter_ions_Å": [2.14, 2.22, 2.26, 2.28, 2.29, 2.32, 2.34, 3.16], "Bader_charge": 2.24}, "furthest_move_of_a_host_atom": "O, by 0.18 Å"}, "deep_in_B": {"Y in place of Hf": {"distances_to_the_nearest_counter_ions_Å": [2.14, 2.22, 2.26, 2.28, 2.29, 2.32, 2.34, 3.17], "Bader_charge": 2.24}, "furthest_move_of_a_host_atom": "O, by 0.18 Å"}, "at_the_lowest_of_the_wall's_places": {"Y in place of Hf": {"distances_to_the_nearest_counter_ions_Å": [2.16, 2.21, 2.25, 2.26, 2.31, 2.35, 2.36, 2.94], "Bader_charge": 2.25}, "furthest_move_of_a_host_atom": "O, by 0.18 Å"}}, "from_the_last_filled_level_to_the_first_empty_one_on_the_k-mesh_deep_in_A_deep_in_B_and_at_the_lowest_place_eV": {"about": "The charged sheet bends the bands across this cell, which can narrow these by 1 eV or more, and in a squat cell its images can widen them. So they're neither the crystal's gap nor a lone defect's level.", "r²SCAN+rVV10": [4.35, 4.29, 4.23], "HSE06": [5.44, 5.38, 5.32], "with_the_walls_and_no_defect": {"r²SCAN+rVV10": 4.85, "HSE06": 6.02}}, "structure_in_r²SCAN+rVV10": {"about": "The atoms within 3.9 Å of the defect at the lowest of the wall's places, in Å from it.", "atoms": ["Y 0.000 0.000 0.000", "O -0.877 -1.729 0.947", "O 1.289 1.107 1.420", "O -0.788 -0.971 -1.876", "O 1.942 -0.960 -0.643", "O -1.320 1.495 -1.172", "O 1.277 1.461 -1.330", "O -1.313 1.065 1.642", "O 1.595 -1.522 1.938", "O -3.235 -0.918 -0.590", "Hf 2.524 0.074 -2.323", "Hf -2.548 0.080 -2.328", "Hf 2.468 2.401 0.296", "Hf -2.525 2.387 0.282", "Hf 0.008 2.383 2.597", "O -0.738 3.351 0.832", "Hf -0.020 2.391 -2.663", "Hf 2.519 -2.630 0.282", "Hf -2.575 -2.616 0.296", "Hf -0.027 -2.689 2.562", "Hf -0.020 -2.617 -2.664", "Hf 2.450 0.040 2.915", "Hf -2.554 0.045 2.919"]}, "notes_on_the_results": {"doubts": ["The clean barrier in this cell is 12% below that of the same wall in its narrowest cell, for equal areas."]}, "run_times": ["r²SCAN+rVV10 relaxation of the unit cell in our DFT code, with starts or steps proposed by the learned potential PET-MAD, and its Berry phases (12 atoms): 73 s on 8 vCPUs (AMD EPYC).", "r²SCAN+rVV10 relaxations and elastic bands of a clean wall in our DFT code, with starts or steps proposed by the learned potential PET-MAD (96 atoms): 3,454 s on 8 vCPUs (AMD EPYC).", "r²SCAN+rVV10 single points in our DFT code, with a search for lower electronic states (96 atoms): 697 s on 8 vCPUs (AMD EPYC).", "r²SCAN+rVV10 relaxations and elastic bands of the clean wall in the defect's cell, in our DFT code, with starts or steps proposed by the learned potential PET-MAD (192 atoms): 2,606 s on 32 vCPUs (AMD EPYC).", "r²SCAN+rVV10 relaxations of the defect with the wall at one place, in our DFT code, with starts or steps proposed by the learned potential PET-MAD, 8 runs (192 atoms): 207 to 392 s each on 16 vCPUs (AMD EPYC).", "r²SCAN+rVV10 relaxations in our DFT code, where the defect's forms at the wall's places differed, from each other's: 5 s on 16 vCPUs (AMD EPYC).", "a search by the learned potential PET-MAD for forms of the defect with one anion moved far, and r²SCAN+rVV10 relaxations in our DFT code of any low ones, 8 runs: 75 to 336 s each on 16 vCPUs (AMD EPYC, Intel Xeon).", "r²SCAN+rVV10 elastic bands of one step of the wall, in our DFT code, with starts or steps proposed by the learned potential PET-MAD, 5 runs (192 atoms): 1,142 to 2,039 s each on 16 vCPUs (AMD EPYC, Intel Xeon).", "r²SCAN+rVV10 single points in our DFT code, with a search for lower electronic states, 2 runs (192 atoms): 1,169 to 2,783 s each on 16 vCPUs (AMD EPYC).", "r²SCAN relaxation of the unit cell in our DFT code, with starts or steps proposed by the learned potential PET-MAD, and its Berry phases (12 atoms): 61 s on 8 vCPUs (AMD EPYC).", "r²SCAN single points in our DFT code, with a search for lower electronic states, 2 runs (192 atoms): 1,146 to 6,613 s each on 16 vCPUs (AMD EPYC, Intel Xeon).", "PBEsol relaxation of the unit cell in our DFT code, with starts or steps proposed by the learned potential PET-MAD, and its Berry phases (12 atoms): 63 s on 8 vCPUs (AMD EPYC).", "PBEsol single points in our DFT code, with a search for lower electronic states, 2 runs (192 atoms): 296 to 901 s each on 16 vCPUs (AMD EPYC).", "LDA relaxation of the unit cell in our DFT code, with starts or steps proposed by the learned potential PET-MAD, and its Berry phases (12 atoms): 55 s on 8 vCPUs (AMD EPYC).", "LDA single points in our DFT code, with a search for lower electronic states, 2 runs (192 atoms): 282 to 1,485 s each on 16 vCPUs (AMD EPYC, Intel Xeon).", "HSE06 relaxation of the unit cell in our DFT code, with starts or steps proposed by the learned potential PET-MAD (12 atoms): 63 s on 8 vCPUs (AMD EPYC).", "HSE06 single points in our DFT code, with a search for lower electronic states, 2 runs (192 atoms): 195 to 364 s each on one H100."]}